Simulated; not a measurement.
{"subject": "Diffusion of F along the Σ7 (0001) twist boundary of Ru (hcp)", "series": ["Solutes and the host's own atoms diffusing along the Σ7 (0001) twist boundary of Ru (hcp), in which the moving element changes", "Diffusion of F along grain boundaries of Ru (hcp), in which the boundary changes", "Diffusion of F along the Σ7 (0001) twist boundary of metals, in which the host changes"], "method": "Plane-wave PAW r²SCAN, at a cutoff of 570 eV, with no spin–orbit coupling, zero-point energy, tunnelling or entropy. The periodic cell has 252 sites and one defect, 12.4 Å from its images. Its size is fixed, as are the atoms at its second boundary, 12.9 Å away. The perfect crystal's cell has 96 sites, and meshes that are about as dense. A learned potential proposed the defect's forms and the hops between them, some of several atoms at once, within about 4.5 Å of the boundary. An optimiser of ours then relaxed on r²SCAN's forces the forms that might be lowest, and the forms and saddles of the lowest routes, aiming at 0.03 eV/Å, on 4 k-points and with a Gaussian smearing of 0.25 eV. Those runs had no spin. Hops in which atoms pass from site to site in a ring round the cell were left out. Each relaxed hop was traced from end to end, in steps that move no atom by more than about 1 Å, so a short one may have no points but its ends and its top. No frequencies were calculated. Each energy is a single point on 20 k-points, with a search for lower electronic states, extrapolated from a smearing of 0.15 eV. There the program solves a few k-points and interpolates to the rest, and the search's trials take a coarser mesh. The other methods are such single points on r²SCAN's deciding structures, on 20 k-points, scaled to their own volume of Ru: PBEsol (510 eV, lengths × 0.9954) and RPBE (510 eV, lengths × 1.0116). Lengths, charges and moments are r²SCAN's. A route is a chain of hops that carries F on without end, at least partly along the named direction, and its migration barrier is its highest point over that defect's lowest form. A guest and its vacancy or extra atom travel together, within about half the cell's width, so routes on which they part are left out. Each activation energy counts from the lowest state in its own cell, so where the boundary binds the mover it can have a higher one than the crystal and still carry more. An activation energy adds the cost of forming that defect from the lowest state of F in the same cell, with the host's atoms taken from or given to the perfect crystal.", "known_errors": "In random cases without a gap, a second search, twice as hard and on another potential, changed the easiest direction's value by 0.03 eV on average (2% of the mean value), and by over 0.1 eV in 4 of 32, and the other direction's by 0.02 eV on average (1% of the mean value), and by over 0.1 eV in 3 of 32. In tests, mostly of metals' grain boundaries, a new search in a cell of about twice the area changed the easiest direction's value by 0.15 eV on average (8% of the mean value), and by over 0.1 eV in 7 of 12, and the other direction's by 0.13 eV on average (6% of the mean value), and by over 0.1 eV in 3 of 11. One ordered boundary or interface at 0 K isn't a real one, which is more disordered and has many routes.", "lab_check": "This sort missed its lab check, of activation energies in metals. Differences between guests in one metal were off by 0.41 eV, or 148% of their measured size. Differences between metals' self-diffusion were off by 0.50 eV, or 54% of their measured size. Most guests' measurements are of the triple product, which includes segregation, and were compared with the route's top over the guest in the perfect crystal. The median of three of our higher-energy boundaries stood for a polycrystal. Each was taken in its easiest direction, though a real polycrystal needs the harder ones too.", "clean_boundary": {"method": "r²SCAN", "crystal": "hcp", "sigma": 7, "disorientation_deg": 21.79, "energy_J_m2": 1.159, "excess_volume_A": 0.14, "work_of_separation_J_m2": 4.52, "roomiest_hole_radius_A": 1.98, "roomiest_hole_radius_in_the_bulk_A": 1.89, "repeat_in_coincidence_cells": 1, "found_by": "A search of 5,149 trials on interatomic potentials, ranked by the learned PET-MAD, varied the grains' slide, the boundary's number of atoms and its repeat, at the crystal's composition. r²SCAN relaxed the lowest candidates, and this is the lowest of those that ended soundly, or the simplest that ties with it. Another form lies within 3% of its energy."}, "in_the_perfect_crystal": [{"defect": "F on a site", "searched": {"PET-MAD": {"starts": 5, "forms": 1}, "r²SCAN": {"forms": 1}}, "forms": [{"form": "A", "F": {"neighbours_A": {"Ru": [2.14, 2.15, 2.15]}, "next_atom_beyond_those_A": 2.85, "Voronoi_volume_A3": 13.5, "from_the_nearest_Ru_site_A": 0.73, "Bader_charge_e": -0.68}, "over_the_lowest_form_eV": {"r²SCAN": 0.0}}], "lowest_form_over_the_lowest_state_of_F_here_eV": {"r²SCAN": 0.0, "PBEsol": 0.0, "RPBE": 0.0}}, {"defect": "F in place of Ru, with one Ru vacancy", "not_calculated": "The learned potential put this defect's forms, and any routes that it found, over 1 eV above another's."}, {"defect": "F as an interstitial", "searched": {"PET-MAD": {"starts": 23, "forms": 2, "paths": 28}, "r²SCAN": {"forms": 2, "paths": 4, "further_tops_looked_at": 2}}, "forms": [{"form": "A", "F": {"neighbours_A": {"Ru": [1.93, 1.98, 1.98, 1.98]}, "next_atom_beyond_those_A": 2.79, "Voronoi_volume_A3": 10.5, "Bader_charge_e": -0.7}, "over_the_lowest_form_eV": {"r²SCAN": 0.0}}, {"form": "B", "F": {"neighbours_A": {"Ru": [1.99, 1.99, 1.99, 2.31, 2.32, 2.32]}, "next_atom_beyond_those_A": 3.18, "Voronoi_volume_A3": 9.8, "Bader_charge_e": -0.73}, "over_the_lowest_form_eV": {"r²SCAN": 0.23}}], "lowest_form_over_the_lowest_state_of_F_here_eV": {"r²SCAN": 1.39, "PBEsol": 1.48, "RPBE": 1.5}, "main_hops": [{"hop": 1, "between_forms": ["B", "B"], "atoms_that_move_A": [["F", 2.13]], "F_at_the_top": {"neighbours_A": {"Ru": [1.89, 1.89, 1.89]}, "next_atom_beyond_those_A": 2.69, "Voronoi_volume_A3": 10.0, "Bader_charge_e": -0.7}, "top_over_its_two_ends_eV": {"r²SCAN": [0.32, 0.32]}, "top_over_the_lowest_form_eV": {"r²SCAN": 0.55}}], "lowest_route_in_any_direction": {"hops_in_a_repeat": 2, "repeat_A": 4.26, "highest_hop": 1, "migration_barrier_eV": {"r²SCAN": 0.55, "PBEsol": 0.45, "RPBE": 0.44}}}], "at_the_boundary": [{"defect": "F on a site", "searched": {"PET-MAD": {"starts": 22, "forms": 6}, "r²SCAN": {"forms": 1}}, "forms": [{"form": "A", "F": {"height_A": 0.82, "neighbours_A": {"Ru": [2.08, 2.28, 2.33]}, "next_atom_beyond_those_A": 2.68, "Voronoi_volume_A3": 14.7, "from_the_nearest_Ru_site_A": 0.77, "Bader_charge_e": -0.71}, "over_the_lowest_form_eV": {"r²SCAN": 0.0}}], "lowest_form_over_the_lowest_state_of_F_here_eV": {"r²SCAN": 0.0, "PBEsol": 0.0, "RPBE": 0.0}}, {"defect": "F in place of Ru, with one Ru vacancy", "searched": {"PET-MAD": {"starts": 192, "forms": 153, "paths": 427}, "r²SCAN": {"forms": 5, "paths": 6, "further_tops_looked_at": 7}}, "forms": [{"form": "A", "F": {"height_A": 1.04, "neighbours_A": {"Ru": [2.21, 2.26, 2.34]}, "next_atom_beyond_those_A": 2.6, "Voronoi_volume_A3": 16.7, "from_the_nearest_Ru_site_A": 1.28, "Bader_charge_e": -0.73}, "emptiest_Ru_site_before_it_was_emptied": {"height_A": 1.19, "neighbours_A": {"Ru": [2.48, 2.58, 2.58, 2.63, 2.63, 2.65, 2.73, 2.75, 2.75, 2.75]}, "next_atom_beyond_those_A": 3.11, "Voronoi_volume_A3": 14.1}, "nearest_atom_to_that_site_now_A": 1.52, "F_to_that_A": 1.52, "over_the_lowest_form_eV": {"r²SCAN": 0.0}}, {"form": "B", "F": {"height_A": 0.95, "neighbours_A": {"Ru": [2.14, 2.23, 2.46, 2.5]}, "next_atom_beyond_those_A": 3.02, "Voronoi_volume_A3": 17.1, "from_the_nearest_Ru_site_A": 1.28, "Bader_charge_e": -0.72}, "emptiest_Ru_site_before_it_was_emptied": {"height_A": 1.09, "neighbours_A": {"Ru": [2.65, 2.65, 2.65, 2.66, 2.66, 2.66, 2.72, 2.72, 2.72, 2.74, 2.74, 2.74]}, "next_atom_beyond_those_A": 3.81, "Voronoi_volume_A3": 13.8}, "nearest_atom_to_that_site_now_A": 1.47, "F_to_that_A": 1.47, "over_the_lowest_form_eV": {"r²SCAN": 0.59}}, {"form": "C", "F": {"height_A": 1.15, "neighbours_A": {"Ru": [2.2, 2.24]}, "next_atom_beyond_those_A": 2.59, "Voronoi_volume_A3": 16.7, "from_the_nearest_Ru_site_A": 1.12, "Bader_charge_e": -0.72}, "emptiest_Ru_site_before_it_was_emptied": {"height_A": 1.09, "neighbours_A": {"Ru": [2.65, 2.65, 2.65, 2.66, 2.66, 2.66, 2.72, 2.72, 2.72, 2.74, 2.74, 2.74]}, "next_atom_beyond_those_A": 3.81, "Voronoi_volume_A3": 13.8}, "nearest_atom_to_that_site_now_A": 1.54, "F_to_that_A": 1.54, "over_the_lowest_form_eV": {"r²SCAN": 0.61}}], "lowest_form_over_the_lowest_state_of_F_here_eV": {"r²SCAN": 1.11, "PBEsol": 1.27, "RPBE": 1.0}, "main_hops": [{"hop": 1, "between_forms": ["C", "B"], "atoms_that_move_A": [["Ru", 2.62], ["F", 1.32]], "F_at_the_top": {"height_A": 1.27, "neighbours_A": {"Ru": [2.09, 2.13, 2.17]}, "next_atom_beyond_those_A": 2.69, "Voronoi_volume_A3": 15.0, "Bader_charge_e": -0.71}, "top_over_its_two_ends_eV": {"r²SCAN": [1.81, 1.83]}, "top_over_the_lowest_form_eV": {"r²SCAN": 2.42}}, {"hop": 2, "between_forms": ["C", "B"], "atoms_that_move_A": [["Ru", 2.9], ["F", 1.7]], "F_at_the_top": {"height_A": 0.81, "neighbours_A": {"Ru": [2.11, 2.14, 2.16]}, "next_atom_beyond_those_A": 2.82, "Voronoi_volume_A3": 14.5, "Bader_charge_e": -0.71, "moment_muB": 0.02}, "top_over_its_two_ends_eV": {"r²SCAN": [1.82, 1.84]}, "top_over_the_lowest_form_eV": {"r²SCAN": 2.43}}], "lowest_route_along_[3-1-20]": {"hops_in_a_repeat": 9, "repeat_A": {"[3-1-20]": 6.2, "[-15-40]": 3.58}, "highest_hop": 2, "migration_barrier_eV": {"r²SCAN": 2.43, "PBEsol": 2.54, "RPBE": 2.33}}, "lowest_route_along_[-15-40]": {"hops_in_a_repeat": 9, "repeat_A": {"[3-1-20]": 6.2, "[-15-40]": 3.58}, "highest_hop": 2, "migration_barrier_eV": {"r²SCAN": 2.43, "PBEsol": 2.54, "RPBE": 2.33}}}, {"defect": "F as an interstitial", "searched": {"PET-MAD": {"starts": 73, "forms": 21, "paths": 96}, "r²SCAN": {"forms": 5, "paths": 6, "further_tops_looked_at": 1}}, "forms": [{"form": "A", "F": {"height_A": 0.29, "neighbours_A": {"Ru": [2.07, 2.07, 2.07, 2.32, 2.32, 2.32]}, "next_atom_beyond_those_A": 3.22, "Voronoi_volume_A3": 10.8, "Bader_charge_e": -0.73}, "over_the_lowest_form_eV": {"r²SCAN": 0.0}}, {"form": "B", "F": {"height_A": 0.46, "neighbours_A": {"Ru": [1.99, 2.02, 2.04, 2.15, 2.41]}, "next_atom_beyond_those_A": 2.8, "Voronoi_volume_A3": 10.7, "Bader_charge_e": -0.72}, "over_the_lowest_form_eV": {"r²SCAN": 0.38}}, {"form": "C", "F": {"height_A": 1.35, "neighbours_A": {"Ru": [2.03, 2.05, 2.06, 2.11]}, "next_atom_beyond_those_A": 2.86, "Voronoi_volume_A3": 11.8, "Bader_charge_e": -0.72}, "over_the_lowest_form_eV": {"r²SCAN": 0.48}}, {"form": "D", "F": {"height_A": 0.49, "neighbours_A": {"Ru": [1.99, 2.0, 2.02, 2.03]}, "next_atom_beyond_those_A": 2.76, "Voronoi_volume_A3": 11.0, "Bader_charge_e": -0.71}, "over_the_lowest_form_eV": {"r²SCAN": 0.53}}], "lowest_form_over_the_lowest_state_of_F_here_eV": {"r²SCAN": 0.97, "PBEsol": 0.95, "RPBE": 1.06}, "main_hops": [{"hop": 1, "between_forms": ["D", "B"], "atoms_that_move_A": [["F", 1.37]], "F_at_the_top": {"height_A": 0.11, "neighbours_A": {"Ru": [2.01, 2.04, 2.06, 2.31, 2.36, 2.4]}, "next_atom_beyond_those_A": 2.92, "Voronoi_volume_A3": 10.5, "Bader_charge_e": -0.74}, "top_over_its_two_ends_eV": {"r²SCAN": [0.45, 0.61]}, "top_over_the_lowest_form_eV": {"r²SCAN": 0.98}}, {"hop": 2, "between_forms": ["B", "B"], "atoms_that_move_A": [["F", 1.99]], "F_at_the_top": {"height_A": 0.0, "neighbours_A": {"Ru": [2.03, 2.03, 2.05, 2.05]}, "next_atom_beyond_those_A": 2.56, "Voronoi_volume_A3": 10.2, "Bader_charge_e": -0.73}, "top_over_its_two_ends_eV": {"r²SCAN": [0.62, 0.62]}, "top_over_the_lowest_form_eV": {"r²SCAN": 0.99}}, {"hop": 3, "between_forms": ["B", "C"], "atoms_that_move_A": [["F", 1.62]], "F_at_the_top": {"height_A": 1.41, "neighbours_A": {"Ru": [2.01, 2.08, 2.16]}, "next_atom_beyond_those_A": 2.44, "Voronoi_volume_A3": 11.5, "Bader_charge_e": -0.74}, "top_over_its_two_ends_eV": {"r²SCAN": [0.82, 0.72]}, "top_over_the_lowest_form_eV": {"r²SCAN": 1.2}}, {"hop": 4, "between_forms": ["B", "D"], "atoms_that_move_A": [["F", 2.32]], "F_at_the_top": {"height_A": 0.35, "neighbours_A": {"Ru": [1.92, 1.92, 1.97]}, "next_atom_beyond_those_A": 2.56, "Voronoi_volume_A3": 11.2, "Bader_charge_e": -0.71}, "top_over_its_two_ends_eV": {"r²SCAN": [0.91, 0.75]}, "top_over_the_lowest_form_eV": {"r²SCAN": 1.29}}], "lowest_route_along_[3-1-20]": {"hops_in_a_repeat": 7, "repeat_A": {"[3-1-20]": 6.2, "[-15-40]": 3.58}, "highest_hop": 4, "migration_barrier_eV": {"r²SCAN": 1.29, "PBEsol": 1.32, "RPBE": 1.16}}, "lowest_route_along_[-15-40]": {"hops_in_a_repeat": 7, "repeat_A": {"[3-1-20]": 6.2, "[-15-40]": 3.58}, "highest_hop": 4, "migration_barrier_eV": {"r²SCAN": 1.29, "PBEsol": 1.32, "RPBE": 1.16}}}], "result": {"in the perfect crystal": {"carried_in_r²SCAN_by": "F as an interstitial", "activation_energy_eV": {"r²SCAN": 1.94, "PBEsol": 1.92, "RPBE": 1.95}}, "along [3-1-20]": {"carried_in_r²SCAN_by": "F as an interstitial", "activation_energy_eV": {"r²SCAN": 2.25, "PBEsol": 2.26, "RPBE": 2.23}}, "along [-15-40]": {"carried_in_r²SCAN_by": "F as an interstitial", "activation_energy_eV": {"r²SCAN": 2.25, "PBEsol": 2.26, "RPBE": 2.23}}, "segregation_energy_eV_negative_if_bound": {"r²SCAN": -1.6, "PBEsol": -1.56, "RPBE": -1.5}, "easiest_top_over_the_lowest_state_in_the_perfect_crystal_eV": {"r²SCAN": 0.65, "PBEsol": 0.7, "RPBE": 0.73}, "easiest_direction_less_the_perfect_crystal_eV": {"r²SCAN": 0.32, "PBEsol": 0.34, "RPBE": 0.28}, "agreement": "The methods agree on the sign. In r²SCAN, PBEsol and RPBE the activation energy is higher along the boundary. They span 0.06 eV, or 18% of the largest.", "with_the_segregation_energy_counted": {"about": "That difference plus the segregation energy is the change in the activation energy of the flux of F, while it's dilute and in equilibrium with the perfect crystal. A strongly bound one soon fills its sites, and then gains less.", "easiest_direction_less_the_perfect_crystal_eV": {"r²SCAN": -1.29, "PBEsol": -1.22, "RPBE": -1.22}, "agreement": "The methods agree on the sign. In r²SCAN, PBEsol and RPBE that flux has a lower activation energy along the boundary. They span 0.07 eV, or 5% of the largest."}, "log10_rates": {"about": "The common logarithm of (kT/h) exp(−E/kT), per second, with that activation energy as E. The prefactor is assumed, and entropies and correlation are left out, so it may be off by a few powers of ten.", "at_100_C": {"easiest direction": {"r²SCAN": -17.5, "PBEsol": -17.6, "RPBE": -17.2, "spread": 0.4}, "perfect crystal": {"r²SCAN": -13.3, "PBEsol": -13.0, "RPBE": -13.4, "spread": 0.4}}, "at_400_C": {"easiest direction": {"r²SCAN": -3.7, "PBEsol": -3.8, "RPBE": -3.5, "spread": 0.3}, "perfect crystal": {"r²SCAN": -1.4, "PBEsol": -1.2, "RPBE": -1.5, "spread": 0.3}}}}, "structures": {"of": "F as an interstitial, at the boundary, relaxed in r²SCAN", "cell_A": [[12.3917, 0.0, 0.0], [-6.1959, 10.7316, 0.0], [0.0, 0.0, 25.8435]], "boundary_at_z_A": 12.92, "symbols": "Ru Ru Ru Ru Ru Ru Ru Ru Ru Ru Ru Ru Ru Ru Ru Ru Ru Ru Ru Ru Ru Ru Ru Ru Ru Ru Ru Ru Ru Ru Ru Ru Ru Ru Ru Ru Ru Ru Ru Ru Ru Ru Ru Ru Ru Ru Ru Ru Ru Ru Ru Ru Ru Ru Ru Ru Ru Ru Ru Ru Ru Ru Ru Ru Ru Ru Ru Ru Ru Ru Ru Ru Ru Ru Ru Ru Ru Ru Ru Ru Ru Ru Ru Ru Ru Ru Ru Ru Ru Ru Ru Ru Ru Ru Ru Ru Ru Ru Ru Ru Ru Ru Ru Ru Ru Ru Ru Ru Ru Ru Ru Ru Ru Ru Ru Ru Ru Ru Ru Ru Ru Ru Ru Ru Ru Ru Ru Ru Ru Ru Ru Ru Ru Ru Ru Ru Ru Ru Ru Ru Ru Ru Ru Ru Ru Ru Ru Ru Ru Ru Ru Ru Ru Ru Ru Ru Ru Ru Ru Ru Ru Ru Ru Ru Ru Ru Ru Ru Ru Ru Ru Ru Ru Ru Ru Ru Ru Ru Ru Ru Ru Ru Ru Ru Ru Ru Ru Ru Ru Ru Ru Ru Ru Ru Ru Ru Ru Ru Ru Ru Ru Ru Ru Ru Ru Ru Ru Ru Ru Ru Ru Ru Ru Ru Ru Ru Ru Ru Ru Ru Ru Ru Ru Ru Ru Ru Ru Ru Ru Ru Ru Ru Ru Ru Ru Ru Ru Ru Ru Ru Ru Ru Ru Ru Ru Ru Ru Ru Ru Ru Ru Ru F", "lowest_form_A": [[2.06, 3.58, 1.09], [-0.6, 4.1, 1.16], [-2.34, 2.05, 1.16], [-3.25, 4.58, 1.16], [0.36, 1.55, 1.19], [1.16, 6.06, 1.19], [4.67, 3.12, 1.19], [-4.67, 3.12, 24.66], [-0.36, 1.55, 24.66], [-1.16, 6.06, 24.66], [2.34, 2.05, 24.69], [3.25, 4.58, 24.69], [0.6, 4.1, 24.69], [-2.06, 3.58, 24.75], [8.26, 7.15, 1.09], [5.6, 7.68, 1.16], [3.85, 5.62, 1.16], [2.94, 8.16, 1.16], [6.56, 5.12, 1.19], [7.35, 9.64, 1.19], [10.87, 6.7, 1.19], [1.52, 6.7, 24.66], [5.83, 5.12, 24.66], [5.04, 9.64, 24.66], [8.54, 5.62, 24.69], [9.45, 8.16, 24.69], [6.8, 7.68, 24.69], [4.13, 7.15, 24.75], [2.06, 10.73, 1.09], [-0.6, 11.26, 1.16], [-2.34, 9.2, 1.16], [-3.25, 11.74, 1.16], [0.36, 8.7, 1.19], [1.16, 13.22, 1.19], [4.67, 10.27, 1.19], [-4.67, 10.27, 24.66], [-0.36, 8.7, 24.66], [-1.16, 13.22, 24.66], [2.34, 9.2, 24.69], [3.25, 11.74, 24.69], [0.6, 11.26, 24.69], [-2.06, 10.73, 24.75], [-4.71, 4.07, 3.25], [-1.17, 1.04, 3.26], [-0.32, 5.62, 3.25], [3.24, 2.55, 3.25], [0.59, 3.08, 3.26], [2.37, 5.1, 3.25], [-2.06, 3.58, 3.3], [2.06, 3.58, 5.36], [-2.36, 2.05, 5.38], [-0.59, 4.09, 5.38], [-3.24, 4.6, 5.37], [0.3, 1.53, 5.39], [1.18, 6.13, 5.39], [4.72, 3.07, 5.38], [-0.3, 5.62, 7.53], [-1.18, 1.03, 7.53], [-4.72, 4.08, 7.51], [2.35, 5.11, 7.53], [0.58, 3.06, 7.55], [3.24, 2.56, 7.52], [-2.07, 3.59, 7.54], [2.06, 3.58, 9.61], [-3.24, 4.62, 9.65], [-0.59, 4.08, 9.66], [-2.4, 2.07, 9.62], [4.72, 3.09, 9.64], [1.17, 6.11, 9.66], [0.31, 1.53, 9.69], [-0.37, 5.62, 11.74], [-1.37, 1.24, 11.71], [-4.68, 4.03, 11.72], [0.6, 3.05, 11.77], [2.33, 5.09, 11.77], [3.28, 2.61, 11.75], [-2.08, 3.63, 11.8], [2.08, 3.59, 14.03], [-2.34, 5.1, 14.07], [-3.26, 2.58, 14.08], [-0.6, 3.02, 14.07], [4.68, 4.03, 14.1], [0.37, 5.61, 14.11], [1.27, 1.13, 14.21], [-0.31, 1.54, 16.21], [-1.17, 6.11, 16.18], [-4.71, 3.09, 16.18], [3.24, 4.61, 16.18], [0.59, 4.08, 16.18], [2.39, 2.06, 16.2], [-2.06, 3.58, 16.22], [2.07, 3.58, 18.3], [-3.24, 2.56, 18.31], [-0.59, 3.07, 18.31], [-2.36, 5.11, 18.31], [1.18, 1.03, 18.34], [0.3, 5.62, 18.32], [4.72, 4.08, 18.32], [-1.18, 6.13, 20.46], [-0.3, 1.54, 20.46], [-4.72, 3.07, 20.46], [3.24, 4.6, 20.47], [0.59, 4.09, 20.47], [2.37, 2.05, 20.47], [-2.06, 3.58, 20.49], [2.06, 3.58, 22.55], [-3.24, 2.55, 22.59], [-0.59, 3.08, 22.59], [-2.37, 5.1, 22.59], [0.31, 5.62, 22.59], [1.17, 1.04, 22.59], [4.71, 4.07, 22.59], [1.48, 7.65, 3.25], [5.02, 4.62, 3.25], [5.88, 9.2, 3.26], [9.43, 6.13, 3.25], [6.79, 6.66, 3.25], [8.56, 8.68, 3.26], [4.13, 7.16, 3.3], [8.26, 7.16, 5.36], [3.83, 5.62, 5.37], [5.6, 7.66, 5.38], [2.95, 8.18, 5.38], [6.5, 5.11, 5.38], [7.37, 9.7, 5.39], [10.91, 6.65, 5.38], [5.9, 9.2, 7.53], [5.02, 4.61, 7.51], [1.48, 7.66, 7.53], [8.55, 8.7, 7.55], [6.79, 6.64, 7.52], [9.44, 6.14, 7.53], [4.12, 7.15, 7.54], [8.26, 7.16, 9.61], [2.96, 8.18, 9.66], [5.6, 7.62, 9.62], [3.82, 5.61, 9.65], [10.9, 6.66, 9.67], [7.37, 9.7, 9.69], [6.51, 5.1, 9.64], [5.8, 8.93, 11.71], [5.05, 4.66, 11.72], [1.52, 7.6, 11.74], [6.82, 6.59, 11.75], [8.54, 8.69, 11.77], [9.44, 6.17, 11.77], [4.09, 7.12, 11.8], [8.27, 7.14, 14.03], [3.88, 8.7, 14.07], [2.95, 6.16, 14.07], [5.59, 6.62, 14.08], [10.87, 7.61, 14.11], [6.55, 9.07, 14.21], [7.35, 4.66, 14.1], [5.88, 5.11, 16.18], [5.02, 9.69, 16.21], [1.49, 6.66, 16.18], [9.44, 8.18, 16.18], [6.79, 7.63, 16.2], [8.57, 5.62, 16.18], [4.13, 7.16, 16.22], [8.27, 7.15, 18.3], [2.95, 6.13, 18.31], [5.6, 6.64, 18.31], [3.83, 8.68, 18.31], [7.37, 4.6, 18.32], [6.5, 9.19, 18.34], [10.92, 7.66, 18.32], [5.02, 9.7, 20.46], [5.89, 5.11, 20.46], [1.48, 6.65, 20.46], [9.44, 8.18, 20.47], [6.79, 7.66, 20.47], [8.56, 5.62, 20.47], [4.13, 7.15, 20.49], [8.26, 7.15, 22.55], [2.96, 6.13, 22.59], [5.6, 6.65, 22.59], [3.83, 8.68, 22.59], [6.51, 9.2, 22.59], [7.37, 4.62, 22.59], [10.91, 7.65, 22.59], [-4.71, 11.23, 3.26], [-1.17, 8.19, 3.25], [-0.32, 12.78, 3.25], [3.24, 9.71, 3.26], [0.59, 10.23, 3.25], [2.37, 12.26, 3.25], [-2.07, 10.73, 3.3], [2.07, 10.73, 5.36], [-2.36, 9.2, 5.38], [-0.59, 11.24, 5.37], [-3.24, 11.75, 5.38], [0.3, 8.69, 5.39], [1.18, 13.28, 5.38], [4.72, 10.23, 5.39], [-0.3, 12.78, 7.51], [-1.18, 8.18, 7.53], [-4.72, 11.24, 7.53], [2.35, 12.26, 7.52], [0.59, 10.22, 7.53], [3.25, 9.71, 7.55], [-2.06, 10.73, 7.54], [2.07, 10.73, 9.61], [-3.2, 11.78, 9.62], [-0.57, 11.23, 9.65], [-2.36, 9.2, 9.66], [4.71, 10.23, 9.69], [1.16, 13.27, 9.64], [0.32, 8.69, 9.67], [-0.37, 12.77, 11.72], [-1.15, 8.24, 11.74], [-4.44, 11.3, 11.71], [0.62, 10.2, 11.77], [2.3, 12.26, 11.75], [3.25, 9.73, 11.77], [-2.01, 10.72, 11.8], [2.05, 10.73, 14.03], [-2.33, 12.27, 14.08], [-3.28, 9.74, 14.07], [-0.61, 10.2, 14.07], [4.58, 11.26, 14.21], [0.37, 12.76, 14.1], [1.15, 8.24, 14.11], [-0.32, 8.69, 16.18], [-1.16, 13.27, 16.18], [-4.7, 10.23, 16.21], [3.21, 11.77, 16.2], [0.58, 11.23, 16.18], [2.37, 9.2, 16.18], [-2.07, 10.73, 16.22], [2.06, 10.73, 18.3], [-3.24, 9.71, 18.31], [-0.59, 10.22, 18.31], [-2.36, 12.26, 18.31], [1.18, 8.18, 18.32], [0.3, 12.78, 18.32], [4.71, 11.24, 18.34], [-1.18, 13.28, 20.46], [-0.3, 8.69, 20.46], [-4.71, 10.22, 20.46], [3.24, 11.76, 20.47], [0.59, 11.24, 20.47], [2.36, 9.2, 20.47], [-2.06, 10.73, 20.49], [2.06, 10.73, 22.55], [-3.24, 9.71, 22.59], [-0.59, 10.23, 22.59], [-2.37, 12.26, 22.59], [0.31, 12.77, 22.59], [1.17, 8.19, 22.59], [4.71, 11.23, 22.59], [-0.0, 0.0, 12.63]], "top_of_the_easiest_route_A": [[2.06, 3.58, 1.09], [-0.6, 4.1, 1.16], [-2.34, 2.05, 1.16], [-3.25, 4.58, 1.16], [0.36, 1.55, 1.19], [1.16, 6.06, 1.19], [4.67, 3.12, 1.19], [-4.67, 3.12, 24.66], [-0.36, 1.55, 24.66], [-1.16, 6.06, 24.66], [2.34, 2.05, 24.69], [3.25, 4.58, 24.69], [0.6, 4.1, 24.69], [-2.06, 3.58, 24.75], [8.26, 7.15, 1.09], [5.6, 7.68, 1.16], [3.85, 5.62, 1.16], [2.94, 8.16, 1.16], [6.56, 5.12, 1.19], [7.35, 9.64, 1.19], [10.87, 6.7, 1.19], [1.52, 6.7, 24.66], [5.83, 5.12, 24.66], [5.04, 9.64, 24.66], [8.54, 5.62, 24.69], [9.45, 8.16, 24.69], [6.8, 7.68, 24.69], [4.13, 7.15, 24.75], [2.06, 10.73, 1.09], [-0.6, 11.26, 1.16], [-2.34, 9.2, 1.16], [-3.25, 11.74, 1.16], [0.36, 8.7, 1.19], [1.16, 13.22, 1.19], [4.67, 10.27, 1.19], [-4.67, 10.27, 24.66], [-0.36, 8.7, 24.66], [-1.16, 13.22, 24.66], [2.34, 9.2, 24.69], [3.25, 11.74, 24.69], [0.6, 11.26, 24.69], [-2.06, 10.73, 24.75], [-4.71, 4.07, 3.25], [-1.17, 1.04, 3.25], [-0.31, 5.62, 3.25], [3.24, 2.55, 3.25], [0.59, 3.08, 3.25], [2.37, 5.1, 3.25], [-2.06, 3.58, 3.29], [2.07, 3.58, 5.36], [-2.36, 2.04, 5.37], [-0.59, 4.09, 5.37], [-3.24, 4.6, 5.37], [0.31, 1.53, 5.38], [1.18, 6.13, 5.38], [4.72, 3.08, 5.38], [-0.3, 5.62, 7.51], [-1.17, 1.02, 7.52], [-4.71, 4.09, 7.51], [2.36, 5.12, 7.52], [0.58, 3.06, 7.5], [3.25, 2.55, 7.52], [-2.06, 3.57, 7.54], [2.04, 3.61, 9.56], [-3.23, 4.6, 9.65], [-0.59, 4.07, 9.64], [-2.36, 2.05, 9.66], [4.75, 3.11, 9.6], [1.17, 6.13, 9.65], [0.32, 1.53, 9.65], [-0.36, 5.57, 11.72], [-1.14, 1.09, 11.73], [-4.68, 4.04, 11.71], [0.62, 3.05, 11.76], [2.27, 5.18, 11.81], [3.23, 2.95, 11.6], [-2.07, 3.57, 11.82], [2.05, 3.57, 14.05], [-2.34, 5.11, 14.07], [-3.27, 2.57, 14.07], [-0.61, 3.04, 14.07], [4.69, 4.02, 14.14], [0.36, 5.6, 14.11], [1.15, 1.08, 14.14], [-0.33, 1.54, 16.19], [-1.18, 6.12, 16.18], [-4.72, 3.08, 16.18], [3.23, 4.61, 16.19], [0.58, 4.08, 16.19], [2.29, 2.08, 16.29], [-2.07, 3.58, 16.22], [2.05, 3.6, 18.33], [-3.24, 2.56, 18.31], [-0.6, 3.07, 18.32], [-2.37, 5.11, 18.3], [1.16, 1.02, 18.34], [0.29, 5.63, 18.32], [4.71, 4.1, 18.35], [-1.18, 6.13, 20.46], [-0.31, 1.54, 20.46], [-4.72, 3.07, 20.46], [3.24, 4.61, 20.48], [0.58, 4.09, 20.47], [2.35, 2.05, 20.48], [-2.07, 3.58, 20.48], [2.06, 3.58, 22.56], [-3.24, 2.55, 22.59], [-0.6, 3.08, 22.59], [-2.37, 5.1, 22.59], [0.31, 5.62, 22.59], [1.17, 1.04, 22.6], [4.71, 4.07, 22.6], [1.49, 7.65, 3.25], [5.03, 4.62, 3.25], [5.88, 9.2, 3.25], [9.43, 6.13, 3.25], [6.79, 6.65, 3.25], [8.56, 8.68, 3.25], [4.13, 7.16, 3.29], [8.26, 7.15, 5.35], [3.84, 5.63, 5.37], [5.61, 7.66, 5.37], [2.96, 8.18, 5.37], [6.5, 5.11, 5.38], [7.38, 9.71, 5.38], [10.92, 6.64, 5.38], [5.9, 9.2, 7.52], [5.02, 4.62, 7.51], [1.48, 7.66, 7.51], [8.55, 8.68, 7.51], [6.79, 6.64, 7.52], [9.44, 6.12, 7.52], [4.14, 7.16, 7.55], [8.27, 7.14, 9.6], [2.97, 8.19, 9.66], [5.61, 7.66, 9.66], [3.83, 5.64, 9.66], [10.91, 6.62, 9.64], [7.38, 9.68, 9.64], [6.52, 5.13, 9.65], [5.85, 9.2, 11.72], [5.07, 4.71, 11.74], [1.52, 7.66, 11.71], [6.81, 6.64, 11.76], [8.55, 8.66, 11.74], [9.45, 6.13, 11.76], [4.15, 7.18, 11.83], [8.26, 7.15, 14.02], [3.85, 8.69, 14.08], [2.94, 6.15, 14.08], [5.6, 6.62, 14.08], [10.87, 7.62, 14.11], [6.55, 9.19, 14.12], [7.34, 4.65, 14.1], [5.88, 5.12, 16.19], [5.02, 9.69, 16.18], [1.49, 6.66, 16.18], [9.43, 8.17, 16.2], [6.79, 7.66, 16.18], [8.56, 5.62, 16.17], [4.13, 7.16, 16.23], [8.26, 7.15, 18.29], [2.95, 6.14, 18.32], [5.6, 6.65, 18.31], [3.83, 8.69, 18.31], [7.37, 4.6, 18.32], [6.49, 9.2, 18.33], [10.91, 7.66, 18.32], [5.01, 9.7, 20.46], [5.9, 5.12, 20.46], [1.48, 6.65, 20.46], [9.44, 8.17, 20.48], [6.78, 7.66, 20.47], [8.56, 5.62, 20.47], [4.13, 7.16, 20.49], [8.26, 7.15, 22.55], [2.96, 6.13, 22.59], [5.6, 6.65, 22.59], [3.83, 8.68, 22.59], [6.51, 9.2, 22.6], [7.37, 4.62, 22.6], [10.9, 7.65, 22.6], [-4.71, 11.23, 3.25], [-1.17, 8.2, 3.25], [-0.31, 12.78, 3.25], [3.24, 9.71, 3.25], [0.59, 10.23, 3.25], [2.37, 12.26, 3.25], [-2.07, 10.73, 3.29], [2.07, 10.73, 5.35], [-2.36, 9.2, 5.37], [-0.59, 11.24, 5.37], [-3.24, 11.75, 5.37], [0.31, 8.69, 5.38], [1.18, 13.28, 5.38], [4.72, 10.22, 5.38], [-0.3, 12.77, 7.5], [-1.17, 8.17, 7.51], [-4.7, 11.24, 7.54], [2.37, 12.26, 7.52], [0.59, 10.23, 7.53], [3.25, 9.71, 7.53], [-2.06, 10.73, 7.54], [2.08, 10.73, 9.61], [-3.23, 11.75, 9.68], [-0.57, 11.24, 9.64], [-2.36, 9.15, 9.61], [4.72, 10.24, 9.65], [1.19, 13.27, 9.62], [0.32, 8.69, 9.64], [-0.26, 12.83, 11.67], [-1.13, 8.14, 11.7], [-4.77, 11.14, 11.75], [0.61, 10.22, 11.77], [2.33, 12.26, 11.75], [3.27, 9.73, 11.76], [-1.97, 10.42, 11.69], [2.06, 10.73, 14.02], [-2.37, 12.25, 14.48], [-3.25, 9.7, 14.1], [-0.62, 10.19, 14.09], [4.67, 11.19, 14.11], [0.3, 12.76, 14.12], [1.15, 8.24, 14.12], [-0.32, 8.69, 16.19], [-1.13, 13.32, 16.3], [-4.72, 10.23, 16.2], [3.22, 11.76, 16.18], [0.59, 11.23, 16.2], [2.36, 9.21, 16.18], [-2.06, 10.67, 16.3], [2.06, 10.73, 18.3], [-3.26, 9.7, 18.34], [-0.58, 10.22, 18.34], [-2.37, 12.26, 18.35], [1.18, 8.18, 18.32], [0.32, 12.77, 18.34], [4.71, 11.24, 18.32], [-1.17, 13.28, 20.47], [-0.3, 8.68, 20.46], [-4.72, 10.22, 20.47], [3.24, 11.76, 20.47], [0.59, 11.24, 20.48], [2.36, 9.2, 20.47], [-2.07, 10.73, 20.49], [2.07, 10.73, 22.55], [-3.24, 9.7, 22.6], [-0.59, 10.23, 22.6], [-2.37, 12.26, 22.6], [0.32, 12.78, 22.6], [1.17, 8.19, 22.59], [4.71, 11.22, 22.59], [3.65, 1.35, 12.58]]}, "run_times": ["search for forms and paths on the learned potential PET-MAD, 17 runs (95 to 253 atoms): 1 to 1,142 s each on 8 vCPUs (AMD EPYC, AMD EPYC 9755, Intel Xeon).", "search for forms and paths on the learned potential PET-MAD, 2 runs (251 to 253 atoms): 4,007 to 4,410 s each on 16 vCPUs (AMD EPYC 9755, Intel Xeon 6975P-C).", "force constants on the learned potential PET-MAD, from which DFT's optimiser starts, 11 runs (251 to 253 atoms): 135 to 482 s each on 8 vCPUs (AMD EPYC 9755).", "r²SCAN relaxations of forms, paths and saddles in the DFT code, 13 runs (251 to 253 atoms): 23 to 204 s each on one H100.", "r²SCAN single point, with a search for lower electronic states, in the DFT code, 20 runs (96 to 253 atoms): 33 to 158 s each on one H100.", "PBEsol stresses of the perfect crystal, for its lattice, in the DFT code (2 atoms): 13 s on 16 vCPUs (AMD EPYC).", "PBEsol single point, with a search for lower electronic states, in the DFT code, 7 runs (251 to 253 atoms): 56 to 66 s each on one H100.", "RPBE stresses of the perfect crystal, for its lattice, in the DFT code (2 atoms): 13 s on 16 vCPUs (AMD EPYC).", "RPBE single point, with a search for lower electronic states, in the DFT code, 7 runs (251 to 253 atoms): 61 to 77 s each on one H100.", "r²SCAN relaxations of forms, paths and saddles in the DFT code, 8 runs (96 to 97 atoms): 221 to 1,678 s each on 8 vCPUs (AMD EPYC 9755, Intel Xeon).", "PBEsol single point, with a search for lower electronic states, in the DFT code, 4 runs (96 to 97 atoms): 311 to 858 s each on 8 vCPUs (AMD EPYC, AMD EPYC 9755).", "RPBE single point, with a search for lower electronic states, in the DFT code, 4 runs (96 to 97 atoms): 413 to 688 s each on 8 vCPUs (AMD EPYC, AMD EPYC 9755)."]}